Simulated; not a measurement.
{"formula": "Y2SnTe4", "space_group": "C2/m", "property": "surface energy and band edges", "of": {"face": "(1 0 0)", "termination": "half a plane of Sn, with Te at 1.82 Å beneath it as cut"}, "method": {"name": "r²SCAN+rVV10 on a slab, with HSE06 for the band edges that are marked so", "program": "dft", "known_error": "In our tests on ten faces, ionisation energies were on average 0.4 eV off in HSE06 and 0.8 in r²SCAN, and up to 1.1 and 1.7 too low (MgO), and seven faces' affinities 0.3 and 0.4 eV off on average, and up to 0.9 and 1.2; the surface energy is untested."}, "notes": ["The cut leaves half of one plane on each side, and a face that ends in a whole plane can have very different values.", "The cut breaks 9.0 Sn–Te (3.16 to 3.18 Å) bonds per nm², for the two new faces together.", "The slab is bare and stoichiometric. A learned potential (PET-OMat) chose its cut and starting positions, from which r²SCAN+rVV10 relaxed it, with its middle held. A reconstruction may have been missed.", "The values leave out spin–orbit coupling.", "The remaining notes are on the crystal's structure and ground state.", "Without spin–orbit coupling, a narrow gap in r²SCAN+rVV10 of a compound of Sb, Te, Hg or Tl can be too wide as well as too narrow."], "values": {"surface_energy_J_per_m2": 0.23, "ionisation_energy_eV": 4.6, "electron_affinity_eV": 3.97, "ionisation_energy_hse06_eV": 4.67, "electron_affinity_hse06_eV": 3.79, "gap_at_face_eV": 0.62, "tensile_surface_stress_averaged_over_directions_N_per_m": 0.2, "outer_atoms_move_out_from_slab_middle_A": {"Sn": -0.37}}, "structure": {"cell": {"a": 16.38, "b": 4.383, "c": 7.599, "beta": 115.83}, "sites": [["Y", "4i", 0.2619, 0, 0.2768], ["Sn", "2a", 0, 0, 0], ["Te", "4i", 0.1236, 0, 0.4558], ["Te", "4i", 0.3628, 0, 0.0177]], "relaxed_in": "r²SCAN+rVV10", "starting_structure": "a calculated one from the Alexandria database", "slab": {"atoms": 42, "thickness_A": 22.1, "surface_cell": {"a": 7.6, "b": 8.77, "gamma": 90.0}}}, "ground_state": {"method": "r²SCAN+rVV10", "program": "dft", "energy_above_hull_meV_per_atom": 55, "magnetic_order": "none"}, "run_times": {"this_property": ["The learned potential PET-OMat, first guess at the structure, which DFT may not use (7 atoms): 9 s on 4 vCPUs (AMD EPYC).", "The learned potential PET-OMat, screening and relaxations of candidate slabs, 3 runs (at most 128 atoms): from 21 s (1 face) to 2.3 min (15 faces) on 16 vCPUs (AMD EPYC), summing to 3.3 min.", "r²SCAN+rVV10 relaxation in a fixed cell, 6 runs (cell with vacuum): from 31 s (14 atoms, 18 k-points, 7 steps) to 2.7 min (84 atoms, 6 k-points, 4 steps) on 16 vCPUs (Intel Xeon), summing to 7.9 min.", "r²SCAN+rVV10 single point, 10 runs: from 16 s (14 atoms, 28 k-points, cell with vacuum) to 3.2 min (84 atoms, 12 k-points, cell with vacuum) on 16 vCPUs (Intel Xeon), summing to 9.3 min.", "r²SCAN+rVV10 single point, 2 runs: 30 s (14 atoms, 8 k-points, cell with vacuum) and 38 s (7 atoms, 168 k-points) on 4 vCPUs (Intel Xeon).", "r²SCAN+rVV10 single point with band energies, 3 runs (cell with vacuum): from 61 s (21 atoms, 28 k-points, bands at 35 k-points) to 4.9 min (84 atoms, 12 k-points, bands at 17 k-points) on 16 vCPUs (Intel Xeon), summing to 7.6 min.", "r²SCAN+rVV10 single point with band energies, 2 runs (7 atoms, bands at 1 k-point): 12 s (72 k-points) and 12 s (80 k-points) on 4 vCPUs (Intel Xeon).", "HSE06 single point with band energies (7 atoms, 72 k-points, bands at 4 k-points): 37 s on 16 vCPUs (AMD EPYC).", "HSE06 single point, 3 runs (cell with vacuum): from 38 s (14 atoms, 8 k-points) to 5.1 min (56 atoms, 4 k-points) on 16 vCPUs (Intel Xeon), summing to 8.0 min.", "Together these used 9.9 vCPU-hours.", "These runs were for 3 cuts of its faces together."]}}